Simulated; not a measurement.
{"formula": "Cu5Sn2Te7", "space_group": "C2", "property": "surface energy and work function", "of": {"face": "(1 1 2)", "terminations": ["Cu5Sn, with Sn at 0.12 Å beneath it as cut", "5 Te, with 2 Te at 0.23 Å beneath it as cut"]}, "method": {"name": "r²SCAN+rVV10 on a slab", "program": "dft", "known_error": "In our r²SCAN tests, work functions were 0.2 eV too low on average and up to 0.7 (37 faces of 16 crystals), and five elements' mean surface energies within 21% of measurement; compounds' are untested."}, "notes": ["The surface stress is rough: in our test on one face of a metal, it went from 0.8 to 1.9 N/m with the mesh and the thickness.", "The cut breaks 4.5 Cu–Te (2.54 to 2.55 Å) and 1.8 Sn–Te (2.79 to 2.85 Å) bonds per nm², for the two new faces together.", "The slab's two sides differ, so its energy and stress are their means, and any pair of numbers is in the order of the terminations.", "The slab is bare and stoichiometric. A learned potential (PET-OMat) chose its cut and starting positions, from which r²SCAN+rVV10 relaxed it, with its middle held. A reconstruction may have been missed, and no other thickness was tried.", "The values leave out spin–orbit coupling."], "structure": {"cell": {"a": 13.514, "b": 6.038, "c": 9.554, "beta": 98.12}, "sites": [["Cu", "2a", 0, 0, 0], ["Cu", "4c", 0.1458, 0.0044, 0.4257], ["Cu", "4c", 0.2145, 0.5006, 0.1419], ["Sn", "4c", 0.0739, 0.4892, 0.7233], ["Te", "2b", 0, 0.7851, 0.5], ["Te", "4c", 0.0832, 0.2317, 0.2074], ["Te", "4c", 0.1482, 0.7694, 0.9451], ["Te", "4c", 0.2249, 0.2293, 0.6378]], "relaxed_in": "r²SCAN+rVV10", "starting_structure": "a calculated one from the Materials Project", "slab": {"atoms": 42, "thickness_A": 10.5, "surface_cell": {"a": 7.4, "b": 15.4, "gamma": 103.9}}}, "values": {"mean_surface_energy_J_per_m2": 0.5, "work_function_eV": [4.51, 5.5], "mean_tensile_surface_stress_averaged_over_directions_N_per_m": 0.4, "outer_atoms_move_out_from_slab_middle_A": [{"Sn": 0.58, "Cu": -0.65}, {"Te": {"least": -0.07, "greatest": 0.04}}]}, "ground_state": {"method": "r²SCAN+rVV10", "program": "dft", "energy_above_hull_meV_per_atom": 0, "magnetic_order": "none"}, "run_times": {"this_property": ["The learned potential PET-OMat, first guess at the structure, which DFT may not use (14 atoms): 19 s on 4 vCPUs (Intel Xeon).", "The learned potential PET-OMat, screening and relaxations of candidate slabs, 3 runs (at most 112 atoms): from 1.7 min (1 face) to 13 min (19 faces) on 16 vCPUs (AMD EPYC), summing to 17 min.", "r²SCAN+rVV10 relaxation in a fixed cell (42 atoms, 15 k-points, cell with vacuum, 5 steps): 1.9 min on 16 vCPUs (AMD EPYC).", "r²SCAN+rVV10 single point (42 atoms, 32 k-points, cell with vacuum): 7 s on one H100 GPU.", "r²SCAN+rVV10 single point (14 atoms, 608 k-points): 7.6 min on 4 vCPUs (Intel Xeon Platinum 8375C).", "r²SCAN+rVV10 relaxation in a fixed cell, 4 runs (cell with vacuum): from 75 s (28 atoms, 24 k-points, 6 steps) to 2.2 min (56 atoms, 18 k-points, 5 steps) on 16 vCPUs (AMD EPYC), summing to 6.3 min.", "r²SCAN+rVV10 single point, 7 runs: from 36 s (28 atoms, 54 k-points, cell with vacuum) to 2.3 min (56 atoms, 36 k-points, cell with vacuum) on 16 vCPUs (AMD EPYC), summing to 11 min.", "Together these used 10 vCPU-hours and 7 s of an H100.", "These runs were for 5 cuts of its faces together."]}}